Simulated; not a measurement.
{"formula": "Be2GeSiAs4", "space_group": "I-4", "property": "lattice thermal conductivity", "of": {"temperature_K": 300}, "method": {"name": "the phonons' Boltzmann equation with three-phonon, four-phonon and isotope scattering, and wave-like tunnelling between branches, on forces from r²SCAN", "program": "The DFT code, phono3py 4.13 and FourPhonon 1.3, with our own scripts for the force constants", "known_error": "In our test of r²SCAN near 300 K on 44 crystals that are bonded in three dimensions, it lay typically 13% above single crystals' measured values and 50% above polycrystals', and one in ten was off by a factor of 2."}, "notes": ["Ge and Si are ordered here on sites with like surroundings, over which a real sample may mix them at random. The conductivity is the ordered model's. Scattering by disorder is left out, so the disordered alloy's may be several times lower, above all where it mixes unlike masses.", "The conductivity is a mean over directions, for the perfect lattice as it is at 0 K, whether or not that survives to this temperature.", "The force constants were fitted to the forces in 178 randomly displaced supercells, with Born charges found by perturbation theory with r²SCAN.", "The strongest bonds set the cubic forces' share, which says little of a loosely held atom.", "The carriers' medians are weighted by the heat that each mode carries, and that of the free path needn't be the product of the other two. These medians follow whichever modes still carry the heat, so more scattering can raise them.", "Branches are counted from the lowest at each wavevector.", "The phonons' mesh has 1,210 wavevectors, and a listed mode's share of the heat is that of all its equivalent wavevectors together. The modes nearest Γ also stand for the longer waves that the mesh misses, so their shares, and those of the lowest frequencies, depend on the mesh.", "The grains' walls are taken to scatter every phonon. The values by axis within one grain have the bulk crystal's tunnelling.", "Wavevectors q are in the reciprocal axes of the conventional cell."], "structure": {"cell": {"a": 5.367, "c": 10.745}, "sites": [["Be", "2a", 0, 0, 0], ["Be", "2c", 0, 0.5, 0.25], ["Ge", "2b", 0, 0, 0.5], ["Si", "2d", 0, 0.5, 0.75], ["As", "8g", 0.2274, 0.2441, 0.1273]], "relaxed_in": "r²SCAN", "starting_structure": "a calculated one from the Open Quantum Materials Database"}, "values": {"conductivity_W_per_m_K": 58, "conductivity_by_axis_W_per_m_K": {"a": 59, "b": 59, "c": 56}, "isotopically_pure_conductivity_W_per_m_K": 61, "conductivity_in_100_nm_grains_W_per_m_K": 16, "conductivity_by_axis_within_one_100_nm_grain_W_per_m_K": {"a": 17, "b": 17, "c": 14}, "frequency_below_which_heat_is_carried_in_100_nm_grains_cm-1": {"50%": 99, "90%": 173}, "percent_of_heat_by_the_lowest_three_branches_in_100_nm_grains": 54, "lattice_thermal_diffusivity_mm2_per_s": 32, "isochoric_heat_capacity_MJ_per_m3_K": 1.79, "heat_carriers": {"median_free_path_nm": 410, "median_speed_km_per_s": 3.0, "median_lifetime_ps": 110, "percent_of_heat_capacity_that_carries_half_the_heat": 1.0}, "frequency_below_which_heat_is_carried_cm-1": {"50%": 62, "90%": 136}, "percent_of_heat_by_frequency_cm-1": {"0 to 40": 26, "40 to 60": 21, "60 to 80": 19, "80 to 100": 15, "100 to 120": 5, "120 to 140": 6, "140 to 160": 4, "over 160": 4}, "percent_of_heat_by_branch": {"1": 35, "2": 21, "3": 26, "4": 2, "5": 3, "6": 2, "7 to 24": 11}, "modes_that_carry_the_most_heat": [{"branch": 1, "at": "q = (1/11, 0, 1/5)", "equivalent_wavevectors": 8, "frequency_cm-1": 26, "speed_km_per_s": 3.0, "lifetime_ps": 1400, "percent_of_heat": 6.2}, {"branch": 3, "at": "q = (1/11, 0, 0)", "equivalent_wavevectors": 4, "frequency_cm-1": 31, "speed_km_per_s": 5.5, "lifetime_ps": 690, "percent_of_heat": 5.6}, {"branch": 1, "at": "q = (1/11, 1/11, 0)", "equivalent_wavevectors": 4, "frequency_cm-1": 24, "speed_km_per_s": 3.0, "lifetime_ps": 1400, "percent_of_heat": 3.0}, {"branch": 3, "at": "q = (0, 0, 1/5)", "equivalent_wavevectors": 2, "frequency_cm-1": 34, "speed_km_per_s": 5.5, "lifetime_ps": 610, "percent_of_heat": 2.9}, {"branch": 3, "at": "q = (1/11, 0, 1/5)", "equivalent_wavevectors": 8, "frequency_cm-1": 50, "speed_km_per_s": 5.7, "lifetime_ps": 170, "percent_of_heat": 2.6}, {"branch": 3, "at": "q = (1/11, 1/11, 0)", "equivalent_wavevectors": 4, "frequency_cm-1": 48, "speed_km_per_s": 5.7, "lifetime_ps": 250, "percent_of_heat": 1.9}, {"branch": 2, "at": "q = (1/11, 1/11, 1/5)", "equivalent_wavevectors": 8, "frequency_cm-1": 33, "speed_km_per_s": 3.1, "lifetime_ps": 410, "percent_of_heat": 1.8}, {"branch": 1, "at": "q = (1/11, 1/11, 1/5)", "equivalent_wavevectors": 8, "frequency_cm-1": 33, "speed_km_per_s": 3.1, "lifetime_ps": 370, "percent_of_heat": 1.6}], "heat_capacity_weighted_anharmonic_linewidth_percent_of_frequency": 0.27, "cubic_forces_at_classical_thermal_displacements_percent_of_harmonic": 15, "four_phonon_percent_of_heat_carrying_phonons_scattering": 6, "tunnelling_percent_of_conductivity": 0}, "ground_state": {"method": "r²SCAN", "program": "dft", "energy_above_hull_meV_per_atom": 0, "magnetic_order": "none"}, "notes_on_the_results": {"notes": ["The conductivity would be 7% higher without four-phonon scattering, and 1% lower in the relaxation-time approximation.", "Our own correction for the longest sound waves, which phono3py's mesh samples poorly, gives 12% of the conductivity.", "By the fitted force constants, the lowest optical mode at Γ is 116 cm⁻¹, moving the atoms mostly perpendicular to c, with 71% of its kinetic energy on As and 20% on Ge; and the lowest mode of the waves that double the cell, at q = (1/2, 1/2, 0), is 82 cm⁻¹, moving the atoms mostly perpendicular to c, with 62% of its kinetic energy on As and 35% on Ge.", "A separate calculation of its harmonic spectrum, by frozen waves, found no imaginary mode at its own wavevectors.", "The remaining notes are on the crystal's structure and ground state.", "At its size, the gap in r²SCAN is typically 20 to 40% too narrow, by our tests, and can be under half the real one."]}, "run_times": {"this_property": ["Drawing of randomly displaced supercells: 2 s on 4 vCPUs (AMD EPYC).", "r²SCAN single point, 78 runs: from 8 s (40 atoms, 9 k-points) to 16 s (40 atoms, 24 k-points) on 16 vCPUs (AMD EPYC), summing to 13 min.", "r²SCAN single point, 104 runs: from 11 s (24 atoms, 9 k-points) to 28 s (32 atoms, 12 k-points) on 4 vCPUs (AMD EPYC), summing to 34 min.", "r²SCAN DFPT permittivity and Born charges with their ground state (8 atoms, 128 k-points, 432-point k-mesh for the density and further k-points of its own for the field's response): 68 s on 16 vCPUs (AMD EPYC).", "phono3py and FourPhonon, phonon Boltzmann transport with three-phonon scattering and randomly sampled four-phonon processes, after a fit of force constants to given forces (8 atoms, 1,210 three-phonon q-points): 4.0 min on 16 vCPUs (Intel Xeon).", "Together these used 7.1 vCPU-hours."]}}